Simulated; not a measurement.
{"formula": "NaSnSbTe3", "space_group": "P3m1", "property": "electric field gradients and quadrupole couplings", "method": {"name": "r²SCAN+rVV10", "program": "dft", "known_error": "These runs use's own PAW data, which differ from the ground state's."}, "notes": ["The gradients are for atoms at rest. Vzz is the tensor's principal value of largest size. A coupling is the size of eQVzz/h, for the isotope's tabulated quadrupole moment Q (Stone, IAEA, INDC(NDS)-0833, 2021). A site's number counts its element's sites in the structure's order.", "Spin–orbit coupling is left out, which can move the gradients at and beside Sn, Sb and Te. In our tests it moved some heavy elements' by next to nothing, and Bi's in Bi₂Se₃ by over half.", "The remaining notes are on the crystal's structure and ground state.", "The ground state's two gaps alone don't show whether spin–orbit coupling has inverted the bands.", "Without spin–orbit coupling, a narrow gap in r²SCAN+rVV10 of a compound of Sb, Te, Hg or Tl can be too wide as well as too narrow.", "With spin–orbit coupling a gap in r²SCAN+rVV10 is usually too narrow, unless the bands are inverted, so it needn't be nearer the real one than the gap without."], "values": {"sites": {"Na": {"Vzz_1e21_V_per_m2": -0.129, "asymmetry": 0.0, "isotope": "23Na", "quadrupole_coupling_size_MHz": 0.326, "highest_NQR_line_MHz": 0.163}, "Sn": {"Vzz_1e21_V_per_m2": -1.55, "asymmetry": 0.0}, "Sb": {"Vzz_1e21_V_per_m2": 1.0, "asymmetry": 0.0, "Vzz_axis": "along c", "isotope": "121Sb", "quadrupole_coupling_size_MHz": 13.2, "highest_NQR_line_MHz": 3.95}, "Te1": {"Vzz_1e21_V_per_m2": 1.98, "asymmetry": 0.0}, "Te2": {"Vzz_1e21_V_per_m2": -1.75, "asymmetry": 0.0}, "Te3": {"Vzz_1e21_V_per_m2": -2.08, "asymmetry": 0.0}}}, "structure": {"cell": {"a": 4.401, "c": 11.261}, "sites": [["Na", "1a", 0, 0, 0], ["Sn", "1b", "1/3", "2/3", 0.3245], ["Sb", "1c", "2/3", "1/3", 0.6669], ["Te", "1a", 0, 0, 0.5115], ["Te", "1b", "1/3", "2/3", 0.8232], ["Te", "1c", "2/3", "1/3", 0.1755]], "relaxed_in": "r²SCAN+rVV10", "starting_structure": "a calculated one, made by putting other elements into a structure from the Materials Project or the Crystallography Open Database and relaxing it with the learned potential PET-OMat"}, "ground_state": {"method": "r²SCAN+rVV10", "program": "dft", "energy_above_hull_meV_per_atom": 0, "magnetic_order": "none"}, "notes_on_the_results": {"notes": ["By Löwdin's projections in the DFT code, Sb's p orbital along the axis of Vzz holds 0.89 electrons, and the two across it 0.90 each on average. These counts move charge from anions to cations, so they compare only between sites with like neighbours, and to about 0.03 electron. In our tests an imbalance of under 0.2 electron followed the gradient poorly."]}, "run_times": {"this_property": ["r²SCAN+rVV10 single point with electric field gradients (6 atoms, 2,888 k-points): 2.1 min on 4 vCPUs (Intel Xeon).", "r²SCAN+rVV10 single point with electric field gradients on a coarser k-mesh as a check (6 atoms, 1,125 k-points): 42 s on 4 vCPUs (Intel Xeon).", "r²SCAN+rVV10 single point (6 atoms, 243 k-points): 15 s on 4 vCPUs (AMD EPYC).", "Together these used 12 vCPU-minutes."]}}